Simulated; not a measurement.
{"series": "elimination from an adsorbed fragment, as the site changes (reaction: Si₂H₅* + H* → SiH₂* + SiH₄(g); crystal: Si; face: (001)-2×1; cover of the other sites: H)", "what_changes": "the site", "about": "These values are gathered from the members' own records, and the series may have further members that aren't given here. A pair of members is compared in the methods that have both. The methods disagree on it if two put it in opposite orders, each by more than any stated margin, and it's otherwise too close to tell if one is within that margin. Signs are counted likewise. A percentage is null where the mean size is within the margin. Agreement between methods doesn't show that they're right.", "quantities": [{"quantity": "the barrier from the lowest earlier minimum on the surface to the saddle, in eV", "methods_and_checks": ["Plane-wave PAW DFT on slabs in the DFT code, with no zero-point terms. A learned potential proposed the structures, r²SCAN+rVV10 converged them, and any other method is a single point on those. This sort of step hasn't been checked against measurements. Where 17 of our saddles' energies from the gas were set against experiments, mostly for small molecules on silicon and metals, r²SCAN+rVV10 was off by 0.38 eV on average (70% of their mean size), and too low in 16. On the same structures the error was 0.30 eV (55%) in rev-vdW-DF2, 0.28 eV (51%) in RPBE. RPBE has no dispersion term, so can put a state that dispersion binds, as it does a large adsorbed molecule, far too high. The methods' agreement is therefore also counted without it. A value “on a cluster” is a hybrid's on the slab, corrected to the named method on a cluster that is cut from it, and so isn't independent of that hybrid's."], "members": [{"member": "at neighbouring atoms of two dimers in one row (Si–Si₂H₅ and Si–H)", "r²SCAN+rVV10": 2.56, "HSE06-D3(BJ)": 2.54, "rev-vdW-DF2": 2.48, "RPBE": 2.68}, {"member": "at the two atoms of one dimer (Si–Si₂H₅ and Si–H)", "r²SCAN+rVV10": 2.59, "HSE06-D3(BJ)": 2.58, "rev-vdW-DF2": 2.52, "RPBE": 2.55}], "agreement": {"margin": 0.03, "all methods but RPBE": {"on_each_member's_sign": {"agree": 2, "disagree": 0}, "on_each_pair's_order": {"agree": 0, "disagree": 0, "too_close_to_tell": 1}}, "all methods": {"on_each_member's_sign": {"agree": 2, "disagree": 0}, "on_each_pair's_order": {"agree": 0, "disagree": 1}}, "HSE06-D3(BJ) against r²SCAN+rVV10": {"on_each_member's_sign": {"agree": 2, "disagree": 0}, "on_each_pair's_order": {"agree": 0, "disagree": 0, "too_close_to_tell": 1}, "mean_difference": -0.015, "mean_absolute_difference_as_percent_of_the_mean_size": 0.6, "mean_absolute_difference_in_changes_between_members_as_percent_of_their_mean_size": null}, "rev-vdW-DF2 against r²SCAN+rVV10": {"on_each_member's_sign": {"agree": 2, "disagree": 0}, "on_each_pair's_order": {"agree": 0, "disagree": 0, "too_close_to_tell": 1}, "mean_difference": -0.075, "mean_absolute_difference_as_percent_of_the_mean_size": 2.9, "mean_absolute_difference_in_changes_between_members_as_percent_of_their_mean_size": null}, "RPBE against r²SCAN+rVV10": {"on_each_member's_sign": {"agree": 2, "disagree": 0}, "on_each_pair's_order": {"agree": 0, "disagree": 0, "too_close_to_tell": 1}, "mean_difference": 0.04, "mean_absolute_difference_as_percent_of_the_mean_size": 3.1, "mean_absolute_difference_in_changes_between_members_as_percent_of_their_mean_size": null}}}, {"quantity": "the largest rise on the whole way from the reactants to the products, any desorption included, in eV", "methods_and_checks": ["Plane-wave PAW DFT on slabs in the DFT code, with no zero-point terms. A learned potential proposed the structures, r²SCAN+rVV10 converged them, and any other method is a single point on those. This sort of step hasn't been checked against measurements. Where 17 of our saddles' energies from the gas were set against experiments, mostly for small molecules on silicon and metals, r²SCAN+rVV10 was off by 0.38 eV on average (70% of their mean size), and too low in 16. On the same structures the error was 0.30 eV (55%) in rev-vdW-DF2, 0.28 eV (51%) in RPBE. RPBE has no dispersion term, so can put a state that dispersion binds, as it does a large adsorbed molecule, far too high. The methods' agreement is therefore also counted without it. A value “on a cluster” is a hybrid's on the slab, corrected to the named method on a cluster that is cut from it, and so isn't independent of that hybrid's."], "members": [{"member": "at neighbouring atoms of two dimers in one row (Si–Si₂H₅ and Si–H)", "r²SCAN+rVV10": 2.56, "HSE06-D3(BJ)": 2.54, "rev-vdW-DF2": 2.48, "RPBE": 2.68}, {"member": "at the two atoms of one dimer (Si–Si₂H₅ and Si–H)", "r²SCAN+rVV10": 2.59, "HSE06-D3(BJ)": 2.58, "rev-vdW-DF2": 2.52, "RPBE": 2.55}], "agreement": {"margin": 0.03, "all methods but RPBE": {"on_each_member's_sign": {"agree": 2, "disagree": 0}, "on_each_pair's_order": {"agree": 0, "disagree": 0, "too_close_to_tell": 1}}, "all methods": {"on_each_member's_sign": {"agree": 2, "disagree": 0}, "on_each_pair's_order": {"agree": 0, "disagree": 1}}, "HSE06-D3(BJ) against r²SCAN+rVV10": {"on_each_member's_sign": {"agree": 2, "disagree": 0}, "on_each_pair's_order": {"agree": 0, "disagree": 0, "too_close_to_tell": 1}, "mean_difference": -0.015, "mean_absolute_difference_as_percent_of_the_mean_size": 0.6, "mean_absolute_difference_in_changes_between_members_as_percent_of_their_mean_size": null}, "rev-vdW-DF2 against r²SCAN+rVV10": {"on_each_member's_sign": {"agree": 2, "disagree": 0}, "on_each_pair's_order": {"agree": 0, "disagree": 0, "too_close_to_tell": 1}, "mean_difference": -0.075, "mean_absolute_difference_as_percent_of_the_mean_size": 2.9, "mean_absolute_difference_in_changes_between_members_as_percent_of_their_mean_size": null}, "RPBE against r²SCAN+rVV10": {"on_each_member's_sign": {"agree": 2, "disagree": 0}, "on_each_pair's_order": {"agree": 0, "disagree": 0, "too_close_to_tell": 1}, "mean_difference": 0.04, "mean_absolute_difference_as_percent_of_the_mean_size": 3.1, "mean_absolute_difference_in_changes_between_members_as_percent_of_their_mean_size": null}}}, {"quantity": "the reaction energy, in eV", "methods_and_checks": ["Plane-wave PAW DFT on slabs in the DFT code, with no zero-point terms. A learned potential proposed the structures, r²SCAN+rVV10 converged them, and any other method is a single point on those. This sort of step hasn't been checked against measurements. Where 17 of our saddles' energies from the gas were set against experiments, mostly for small molecules on silicon and metals, r²SCAN+rVV10 was off by 0.38 eV on average (70% of their mean size), and too low in 16. On the same structures the error was 0.30 eV (55%) in rev-vdW-DF2, 0.28 eV (51%) in RPBE. RPBE has no dispersion term, so can put a state that dispersion binds, as it does a large adsorbed molecule, far too high. The methods' agreement is therefore also counted without it. A value “on a cluster” is a hybrid's on the slab, corrected to the named method on a cluster that is cut from it, and so isn't independent of that hybrid's."], "members": [{"member": "at neighbouring atoms of two dimers in one row (Si–Si₂H₅ and Si–H)", "r²SCAN+rVV10": 1.25, "CCSD(T) on a cluster": 1.3, "HSE06-D3(BJ)": 1.34, "rev-vdW-DF2": 1.15, "RPBE": 0.93, "ωB97M-V on a cluster": 1.3}, {"member": "at the two atoms of one dimer (Si–Si₂H₅ and Si–H)", "r²SCAN+rVV10": 1.35, "CCSD(T) on a cluster": 1.44, "HSE06-D3(BJ)": 1.49, "rev-vdW-DF2": 1.31, "RPBE": 1.07, "ωB97M-V on a cluster": 1.45}], "agreement": {"margin": 0.03, "all methods but CCSD(T) on a cluster and RPBE and ωB97M-V on a cluster": {"on_each_member's_sign": {"agree": 2, "disagree": 0}, "on_each_pair's_order": {"agree": 1, "disagree": 0}}, "all methods": {"on_each_member's_sign": {"agree": 2, "disagree": 0}, "on_each_pair's_order": {"agree": 1, "disagree": 0}}, "HSE06-D3(BJ) against r²SCAN+rVV10": {"on_each_member's_sign": {"agree": 2, "disagree": 0}, "on_each_pair's_order": {"agree": 1, "disagree": 0}, "mean_difference": 0.115, "mean_absolute_difference_as_percent_of_the_mean_size": 8.8, "mean_absolute_difference_in_changes_between_members_as_percent_of_their_mean_size": 50.0}, "rev-vdW-DF2 against r²SCAN+rVV10": {"on_each_member's_sign": {"agree": 2, "disagree": 0}, "on_each_pair's_order": {"agree": 1, "disagree": 0}, "mean_difference": -0.07, "mean_absolute_difference_as_percent_of_the_mean_size": 5.4, "mean_absolute_difference_in_changes_between_members_as_percent_of_their_mean_size": 60.0}, "CCSD(T) on a cluster against r²SCAN+rVV10": {"on_each_member's_sign": {"agree": 2, "disagree": 0}, "on_each_pair's_order": {"agree": 1, "disagree": 0}, "mean_difference": 0.07, "mean_absolute_difference_as_percent_of_the_mean_size": 5.4, "mean_absolute_difference_in_changes_between_members_as_percent_of_their_mean_size": 40.0}, "RPBE against r²SCAN+rVV10": {"on_each_member's_sign": {"agree": 2, "disagree": 0}, "on_each_pair's_order": {"agree": 1, "disagree": 0}, "mean_difference": -0.3, "mean_absolute_difference_as_percent_of_the_mean_size": 23.1, "mean_absolute_difference_in_changes_between_members_as_percent_of_their_mean_size": 40.0}, "ωB97M-V on a cluster against r²SCAN+rVV10": {"on_each_member's_sign": {"agree": 2, "disagree": 0}, "on_each_pair's_order": {"agree": 1, "disagree": 0}, "mean_difference": 0.075, "mean_absolute_difference_as_percent_of_the_mean_size": 5.8, "mean_absolute_difference_in_changes_between_members_as_percent_of_their_mean_size": 50.0}}}]}